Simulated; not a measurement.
{"formula": "Y2CrN3", "space_group": "Immm", "property": "orbital make-up of the electronic states", "method": {"name": "r²SCAN, with Löwdin's projections of the states", "program": "our DFT code", "known_error": "In our tests on 61 crystals, our DFT code and VASP agreed within 0.05 eV on a centre and 1 point on a share nine times in ten, but another choice of orbitals often changes a share by 10 to 60% of itself, and typically moves a centre by 0.1 eV, or by 0.3 for an early metal's d and 0.7 for a metal's p."}, "notes": ["Our DFT code projects the states on free atoms' orbitals, made orthogonal by Löwdin's method, and our own script averages over energy, so counts and shares are approximate.", "A shell's centre is the mean energy of the middle 80% of its filled states, over all its element's atoms, and its marks are the means around their 10% and 90% points. Its count includes its share of the bonds, so a formally empty shell has one too.", "What a shell has below the lowest energy that is counted, as in the 2s bands of N, O and F, is left out, so its count can be short.", "Energies are from the Fermi level, and states are counted down to −12 eV. A shell may have gaps between its marks, so its centre is a mean and needn't be a level. Weight in a distant band can pull a mark far out, and the centre too.", "Densities of states are of both spins, and are converged to about 5%, except beside narrow peaks and in dips. Those at the Fermi level are averaged over about 0.1 eV, so beside a steep edge they take in its tail.", "The rest of the states lies in shells that aren't named, such as most elements' outer s, or in no orbital, as between the atoms. Most metals' empty p shells aren't projected on, so their neighbours' counts and shares take in part of that weight.", "The d shell of Y is wide enough to take in part of the neighbours' states, so its weight in the filled states and at the Fermi level can be too high.", "The remaining notes are on the crystal's structure and ground state.", "r²SCAN can give a metal moments that are too large, or that the real one lacks, and can choose the wrong order."], "structure": {"cell": {"a": 3.348, "b": 3.665, "c": 12.665}, "sites": [["Y", "4i", 0, 0, 0.3461], ["Cr", "2a", 0, 0, 0], ["N", "2d", 0.5, 0, 0.5], ["N", "4i", 0, 0, 0.1636]], "relaxed_in": "r²SCAN", "starting_structure": "a calculated one from the Materials Project"}, "values": {"filled_shells": {"Y 4d": {"electrons_per_atom": 1.5, "centre_eV": -2.76, "lower_mark_eV": -4.7, "upper_mark_eV": -1.1}, "Cr 3d": {"electrons_per_atom": 4.4, "centre_eV": -2.74, "lower_mark_eV": -5.1, "upper_mark_eV": -0.6}, "N 2p": {"electrons_per_atom": 4.1, "centre_eV": -2.9, "lower_mark_eV": -5.0, "upper_mark_eV": -1.0}}, "states_at_the_fermi_level_per_eV_per_atom": 0.17, "mean_states_per_eV_per_atom_in_ranges_from_the_fermi_level": {"−1.5 to 0 eV": 0.46, "−0.3 to 0 eV": 0.24, "0 to 0.3 eV": 0.17, "0 to 1.5 eV": 0.24}, "shares_at_the_fermi_level_percent": {"Cr 3d": 43, "N 2p": 34, "Y 4d": 15, "the rest": 8}, "states_at_the_fermi_level_per_eV_per_atom_of_its_element": {"Y 4d": 0.078, "Cr 3d": 0.45, "N 2p": 0.12}}, "ground_state": {"method": "r²SCAN", "program": "our DFT code", "energy_above_hull_meV_per_atom": 136, "magnetic_order": "antiferromagnetic"}, "notes_on_the_results": {"notes": ["Within 1.5 eV of the Fermi level the density of states, per eV and atom and averaged over about 0.1 eV, is highest (0.83) at −1.30 eV. Within 1.5 eV of the Fermi level it is lowest (0.092) at +0.75 eV."]}, "run_times": {"this_property": ["Our DFT code, r²SCAN single point with density of states (12 atoms, 600 k-points, 3,610-point k-mesh for the density of states, spin-polarised): 2.1 min on 16 vCPUs (Intel Xeon)."]}}